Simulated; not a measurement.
{"formula": "NiCoAs2S2", "space_group": "P2_1", "property": "electric field gradients and quadrupole couplings", "method": {"name": "r²SCAN", "program": "our DFT code", "known_error": "In our tests on 74 crystals, none a known magnet or with a U, 83 quadrupole couplings lay typically 10% from the measured ones, but small ones can be far off, and in four salts with nearly degenerate d orbitals Fe's Mössbauer splittings were mostly 1.6 to 3 times too large."}, "notes": ["The gradients are for atoms at rest. Vzz is the tensor's principal value of largest size. A coupling is the size of eQVzz/h, for the isotope's tabulated quadrupole moment Q (Stone, IAEA, INDC(NDS)-0833, 2021). A site's number counts its element's sites in the structure's order.", "The gradient at Ni is less sure than the known error says. In our repeats of gradients over 0.3 × 10²¹ V/m² that passed our other checks, our DFT code's and VASP's sizes differed by over a quarter at 17 of 48 sites of Ni and 12 of 44 of Ir, against 4% of all others.", "The gradients are those of the magnetic state, whose order, uneven filling of the orbitals or slight distortion can give a site a gradient or an asymmetry that the structure's symmetry forbids. Where it makes a site's atoms differ, the largest is given. An NQR line leaves out the hyperfine field of that order, which would split it.", "The remaining notes are on the crystal's structure and ground state.", "r²SCAN can give a metal moments that are too large, or that the real one lacks, and can choose the wrong order."], "caution": "Some of these results are doubtful; see the notes after them.", "structure": {"cell": {"a": 5.633, "b": 5.637, "c": 5.629, "beta": 90.04}, "sites": [["Ni", "2a", 0.0061, 0, 0.2437], ["Co", "2a", 0.4953, 0.9885, 0.7443], ["As", "2a", 0.1238, 0.6103, 0.366], ["As", "2a", 0.3858, 0.3721, 0.8716], ["S", "2a", 0.1209, 0.8813, 0.8622], ["S", "2a", 0.3891, 0.1124, 0.3692]], "relaxed_in": "r²SCAN", "starting_structure": "a calculated one from the Materials Project"}, "values": {"sites": {"Ni": {"Vzz_1e21_V_per_m2": -2.05, "asymmetry": 0.19, "isotope": "61Ni", "quadrupole_coupling_size_MHz": 8.05, "highest_NQR_line_MHz": 4.05}, "Co": {"Vzz_1e21_V_per_m2": -2.19, "asymmetry": 0.15, "isotope": "59Co", "quadrupole_coupling_size_MHz": 22.2, "highest_NQR_line_MHz": 4.75}, "As1": {"Vzz_1e21_V_per_m2": 21.3, "asymmetry": 0.53, "Vzz_axis": "towards a neighbouring S", "isotope": "75As", "quadrupole_coupling_size_MHz": 160, "highest_NQR_line_MHz": 83.7}, "As2": {"Vzz_1e21_V_per_m2": 23.4, "asymmetry": 0.33, "Vzz_axis": "towards a neighbouring S", "isotope": "75As", "quadrupole_coupling_size_MHz": 176, "highest_NQR_line_MHz": 89.4}, "S1": {"Vzz_1e21_V_per_m2": 7.08, "asymmetry": 0.05, "isotope": "33S", "quadrupole_coupling_size_MHz": 11.9, "highest_NQR_line_MHz": 5.94}, "S2": {"Vzz_1e21_V_per_m2": 6.6, "asymmetry": 0.07, "isotope": "33S", "quadrupole_coupling_size_MHz": 11.1, "highest_NQR_line_MHz": 5.55}}}, "ground_state": {"method": "r²SCAN", "program": "our DFT code", "energy_above_hull_meV_per_atom": 14, "magnetic_order": "ferromagnetic"}, "notes_on_the_results": {"notes": ["By Löwdin's projections, As1's p orbital along the axis of Vzz holds 0.86 electrons, and the two across it 1.22 each on average; As2's p orbital along the axis of Vzz holds 0.86 electrons, and the two across it 1.23 each on average. These counts move charge from anions to cations, so they compare only between sites with like neighbours, and to about 0.03 electron. In our tests such counts followed large changes of a gradient, but not always those of about 10%.", "At Ni, Co, S1 and S2, a coarser mesh of k-points may change the gradient by up to a quarter, or by 0.04 × 10²¹ V/m² where it is small."]}, "run_times": {"this_property": ["Our DFT code, r²SCAN single point with electric field gradients, 2 runs (12 atoms, spin-polarised): 83 s (490 k-points) and 3.2 min (1,024 k-points) on 16 vCPUs (AMD EPYC).", "Our DFT code, r²SCAN single point (12 atoms, 560 k-points, spin-polarised): 2.1 min on 16 vCPUs (AMD EPYC).", "Together these used 1.8 vCPU-hours."]}}